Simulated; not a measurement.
{"formula": "In4As3P", "space_group": "P-43m", "property": "point defect", "of": {"defect": "In vacancy"}, "method": {"name": "HSE06 supercell at one k-point, with the atoms relaxed from where r²SCAN+rVV10 left them after a search in PBEsol, and corrected for its size", "program": "VASP 6.6.1, with our DFT code for the band gap and the permittivities, and pydefect 0.10.1 for the correction", "known_error": "This sort of defect wasn't checked systematically, but donors' levels deeper than 0.1 eV were 0.3 eV from measured ones on average, and anion vacancies' 0.5 eV; those tests had no relaxation in the hybrid."}, "notes": ["Charges from +3 to −3 were calculated, in a supercell of 48 atoms whose images lie 10.4 Å apart. There, at one mean-value k-point, away from Γ, VASP relaxed 43 defect structures with PBEsol, and then, with r²SCAN+rVV10, the best at each charge that the defect held. A relaxation stops, often at its first step in the second functional, once it is predicted to gain under 4 meV more in the first or 8 meV in the second, and that gain is counted. One that runs out of steps may have up to 50 meV left. The size correction (after Kumagai and Oba) uses a static permittivity of 13.9, from our DFT code's perturbation theory with r²SCAN. That functional gives this crystal a direct gap of only 0.37 eV, so the permittivity is a rough one, from a coarse k-mesh that avoids the points of high symmetry.", "At a charge of −1 or above, the vacancy's holes can bond the anions around it in many ways. So further starting structures brought those anions together, or moved one towards the empty site. The most promising new structures, if any, were also relaxed in r²SCAN+rVV10, and count where it finds them clearly lower. A still lower one isn't ruled out.", "A shallow level's depth isn't the hybrid's own, since the model takes its mass and permittivity from the study in r²SCAN."], "caution": "Some of these results are doubtful; see the notes after them.", "structure": {"cell": {"a": 6.032}, "sites": [["In", "4e", 0.246, 0.246, 0.246], ["As", "3c", 0, 0.5, 0.5], ["P", "1a", 0, 0, 0]], "relaxed_in": "r²SCAN+rVV10", "starting_structure": "an ordered model of a disordered alloy, made by putting other elements into a structure from the Materials Project or the Crystallography Open Database and relaxing it with the learned potential PET-OMat"}, "values": {"host_band_gap_eV": 0.65}, "ground_state": {"method": "r²SCAN+rVV10", "program": "our DFT code", "energy_above_hull_meV_per_atom": 3, "magnetic_order": "none"}, "notes_on_the_results": {"notes": ["VASP then relaxed the perfect cell and seven of the defect's structures in HSE06, on the same lattice but without dispersion forces. The perfect cell's atoms hardly moved. The valence-band top is the perfect cell's highest level, moved by r²SCAN's step from its k-point to the true top, and the gap of 0.7 eV is HSE06's by our DFT code.", "With r²SCAN+rVV10, VASP also ran the states that are stable or nearly so in a larger supercell, of 96 atoms whose images lie 14.8 Å apart, but at a charge of −2, a carrier that was held in the first cell didn't stay localised there. So they all keep the first cell's energies, of which that state's is less sure than usual.", "As the Fermi level rises through the gap, the defect's charge goes from +3 to +1, then 0. (+3/+1) lies 0.31 eV above the valence-band top and 0.34 eV below the conduction-band bottom. It takes more than one electron at once (negative U), and there the charge +2 lies 0.30 eV higher by a hydrogen-like estimate. (+1/0) is shallow: no deeper state of its electron was found, and a hydrogen-like model with a calculated band mass of 0.056 free-electron masses binds it by under 0.01 eV. No negative state was found to be stable in the gap (though the crossing (+1/−2) lies only 0.14 eV inside the conduction band).", "Counting from the valence-band top, the study from r²SCAN+rVV10's energies, in the same gap, has (+3/+1) at 0.10 eV; (+1/−3) at 0.63 eV.", "At a charge of +1, one As atom nearby moves 2.5 Å, into the empty site, and then has 1 P at 2.40 Å and 2 As at 2.51 Å. At a charge of +3, one As atom nearby moves 2.5 Å, into the empty site, and then has 1 P at 2.38 Å and 2 As at 2.49 Å.", "At a charge of −3 it can rearrange, but the best such structure that was found misses being stable by 0.44 eV where it comes nearest: its nearest P (at first 2.57 Å away) moves about 0.2 Å inwards, and its 3 nearest As (at first 2.63 Å away) move about 0.4 Å inwards.", "The defect's own relaxation in HSE06 gained 0.01 eV at +3, 0.02 eV at +2, 0.01 eV at +1, 0.01 eV at 0, 0.01 eV at −1, 0.05 eV at −2 and 0.02 eV at −3.", "At a charge of +1 and +3 it has in effect become As on In's site beside a vacancy of As. No barrier to that change was calculated, so a plain vacancy may persist, with other levels. With so narrow a gap in r²SCAN the bands are far from parabolic, so the band mass is rough, and so is a shallow level's depth. Only the nearest neighbours are listed, so longer bonds may be left out.", "Another form of this crystal is 1 meV per atom lower, so this one may be unstable to a distortion that this supercell can't hold.", "The remaining notes are on the crystal's structure and ground state.", "In r²SCAN+rVV10, a gap as narrow as this crystal's is often half the real one, or less."]}, "run_times": {"this_property": ["Our DFT code, r²SCAN single point, 2 runs (8 atoms): 6 s (54 k-points) and 9 s (256 k-points) on 4 vCPUs (AMD EPYC).", "Our DFT code, r²SCAN single point with band energies, 4 runs (8 atoms, 5×5×5 k-mesh): from 6 s (bands at 2 k-points) to 11 s (bands at 4 k-points) on 4 vCPUs (AMD EPYC), summing to 37 s.", "Our DFT code, HSE06 single point with band energies (8 atoms, 5×5×5 k-mesh, bands at 2 k-points): 53 s on 16 vCPUs (AMD EPYC).", "Our DFT code, r²SCAN DFPT permittivity and Born charges with their ground state (8 atoms, 54 k-points): 2.2 min on 4 vCPUs (AMD EPYC).", "Our DFT code, r²SCAN DFPT Γ-point phonons with their ground state (8 atoms, 54 k-points): 11 min on 4 vCPUs (AMD EPYC).", "pydefect, finite-size charge corrections, 57 runs: 1 to 4 s each on 4 vCPUs, summing to 2.1 min.", "Its runs, timed or not, include those on the perfect crystal, and the semilocal search for the defect's structures."]}}